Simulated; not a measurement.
{"formula": "BaAuZn", "space_group": "Immm", "property": "plasma frequency and Fermi velocity", "method": {"name": "r²SCAN", "program": "The DFT code and BoltzTraP2 26.3.1", "known_error": "In our tests on 28 metals, its plasma frequencies missed the measured ones by 13% in the median and were mostly too high, most of all in the magnets Fe and FeSn, at 1.7 and 2.6 times the measured."}, "notes": ["BoltzTraP2 interpolated the bands from 1408 irreducible k-points. The sums over the Fermi surface are at 300 K, without spin–orbit coupling. The plasma frequency is Drude's, unscreened. All electrons are taken to have one mean free path λ, which isn't calculated. Correlations that make electrons heavier are left out."], "structure": {"cell": {"a": 4.581, "b": 8.203, "c": 8.937}, "sites": [["Ba", "4i", 0, 0, 0.259], ["Au", "4g", 0, 0.3179, 0], ["Zn", "4h", 0, 0.3403, 0.5]], "relaxed_in": "r²SCAN", "starting_structure": "a calculated one from the Alexandria database"}, "values": {"plasma_frequency_eV": 4.19, "rms_fermi_velocity_1e5_m_per_s": 5.58, "resistivity_times_mean_free_path_1e-16_ohm_m2": 17.6, "lowest_plasma_frequency_eV": 3.41, "highest_plasma_frequency_eV": 4.73, "resistivity_times_mean_free_path_along_best_axis_1e-16_ohm_m2": 15.7, "resistivity_times_mean_free_path_along_worst_axis_1e-16_ohm_m2": 20.7}, "ground_state": {"method": "r²SCAN", "program": "dft", "energy_above_hull_meV_per_atom": 21, "magnetic_order": "none"}, "notes_on_the_results": {"notes": ["The plasma frequency is 4.73 eV along a, 4.32 along b and 3.41 along c, with a root mean square of 4.19. On their own k-mesh, these sums have 0.60 states per eV and atom at the Fermi level.", "The resistivity times λ is 15.7 × 10⁻¹⁶ Ω m² along a, 17.2 along b and 20.7 along c, with a harmonic mean of 17.6.", "The remaining notes are on the crystal's structure and ground state.", "Another structure of this formula, one from OQMD in space group P6_3/mmc, lies 20 meV per atom below the crystal."]}, "run_times": {"this_property": ["r²SCAN single point with band energies (6 atoms, 288 k-points, bands at 89 k-points): 29 s on 4 vCPUs (Intel Xeon).", "r²SCAN single point with band energies, 6 runs (6 atoms, 288 k-points): from 7 s to 17 s (both of those: bands at 320 k-points) on 16 vCPUs, summing to 82 s.", "BoltzTraP2, band interpolation and Boltzmann transport, 4 runs (6 atoms, 5 bands): from 6 s (89 irreducible k-points) to 12 s (1,408 irreducible k-points) on 4 vCPUs (AMD EPYC), summing to 31 s.", "Together these used 26 vCPU-minutes."]}}